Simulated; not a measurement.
{"formula": "YRu4As12", "space_group": "Im-3", "property": "Mössbauer parameters", "of": {"nucleus": "99Ru"}, "method": {"name": "r²SCAN", "program": "dft", "known_error": "In our tests its isomer shifts missed 11 measured ones by 0.06 mm/s on average, of a range of 1.9."}, "notes": ["The parameters are for atoms at rest. Velocities are for the γ ray of 89.4 keV. The coupling is eQVzz, for the excited level's tabulated quadrupole moment Q of +231 mb (Stone, IAEA, INDC(NDS)-0833, 2021).", "The isomer shift is against Ru metal, from the density at the nucleus by a straight line that is fitted to the measured shifts of 11 sites. Four of those are complex ions, which we calculated in salts of our own choice. We haven't compared this nucleus's calculated couplings with measured ones."], "values": {"sites": {"Ru": {"isomer_shift_mm_per_s": -0.36, "quadrupole_coupling_mm_per_s": 0.6, "Vzz_1e21_V_per_m2": 7.73, "asymmetry": 0, "Vzz_axis": "along ⟨111⟩"}}}, "structure": {"cell": {"a": 8.52}, "sites": [["Y", "2a", 0, 0, 0], ["Ru", "8c", 0.25, 0.25, 0.25], ["As", "24g", 0, 0.1486, 0.3488]], "relaxed_in": "r²SCAN", "starting_structure": "a calculated one from the Alexandria database"}, "ground_state": {"method": "r²SCAN", "program": "dft", "energy_above_hull_meV_per_atom": 47, "magnetic_order": "none"}, "notes_on_the_results": {"notes": ["By Löwdin's projections, Ru's d orbitals hold 7.47 electrons, and dxy + dx²−y² − (dxz + dyz)/2 − dz² is +0.02, with z along the axis of Vzz. These counts move charge from anions to cations, so they compare only between sites with like neighbours, and to about 0.03 electron. A positive imbalance makes Vzz more positive, but uneven p orbitals, which aren't counted, often outweigh it."]}, "run_times": {"this_property": ["r²SCAN single point with electric field gradients (17 atoms, 9×9×9 k-mesh): 12 s on 16 vCPUs (Intel Xeon).", "r²SCAN single point with electric field gradients (17 atoms, 256 k-points): 41 s on 4 vCPUs (Intel Xeon).", "r²SCAN single point (17 atoms, 256 k-points): 60 s on 4 vCPUs (Intel Xeon).", "Together these used 9.9 vCPU-minutes."]}}